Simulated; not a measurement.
{"formula": "TaSi2", "space_group": "P6_422", "property": "an error bar on a formation energy", "method": {"name": "BEEF-vdW's ensemble, starting from the crystal as relaxed in r²SCAN", "program": "VASP 6.6.1", "settings": {"compare": "elements"}, "run_in": "BEEF-vdW", "as_run": ["Energies in BEEF-vdW, by VASP. Each spread is one standard deviation over its ensemble of functionals, with the structures and densities held.", "The crystal was relaxed again in BEEF-vdW, without spin, as its ground state had no moments, and its volume grew by 1.2%."], "by_quantity": ["formation energy: BEEF-vdW, with its ensemble's spread"], "in_general": "The crystal, its elements and competing phases are relaxed in BEEF-vdW, a trained functional with an ensemble of variants (Wellendorff et al., 2012). Of our 124 nonmagnetic compounds, 65% had a measured enthalpy within one spread. BEEF-vdW's formation enthalpies were 0.18 eV per atom too shallow for insulators, 0.12 for carbides, nitrides and borides, and about right for intermetallics. The spread misses errors that all variants share, as in NiO. VASP gives the energies, their parts, forces and stresses, and ASE makes the ensemble's members from the parts. Our own scripts step the structures to their minima, take differences between phases, and work out the members' spread and shares."}, "notes": ["Energies in BEEF-vdW, by VASP. Each spread is one standard deviation over its ensemble of functionals, with the structures and densities held.", "It wasn't set against any competing phase."], "structure": {"cell": {"a": 4.779, "c": 6.555}, "sites": [["Ta", "3c", 0.5, 0, 0], ["Si", "6i", 0.1583, 0.3166, 0]], "relaxed_in": "r²SCAN", "starting_structure": "a measured one from the Crystallography Open Database"}, "values": {"formation_energy_in_BEEF-vdW_in_eV_per_atom": -0.454, "spread_of_the_formation_energy_over_BEEF-vdW's_ensemble_in_eV_per_atom": 0.259}, "notes_on_the_results": {"notes": ["The crystal was relaxed again in BEEF-vdW, without spin, as its ground state had no moments, and its volume grew by 1.2%.", "Formation energy: −0.454 eV per atom, with a spread of 0.259, from bcc Ta (space group Im-3m) and Si (space group Fd-3m)."], "on_the_method": {"uncertainty_of_the_calculation": {"formation energy": "0.26 eV per atom"}}}, "run_times": {"this_calculation": ["VASP, BEEF-vdW single point, 2 runs (9 atoms): 19 s (48 k-points, light settings) and 46 s (486 k-points) on 16 vCPUs (AMD EPYC).", "The learned potential PET-OMat, finite-difference Hessian to precondition DFT's relaxation (9 atoms): 12 s on 4 vCPUs (AMD EPYC).", "VASP, BEEF-vdW relaxation (9 atoms, 245 k-points, 3 steps): 56 s on 16 vCPUs (AMD EPYC).", "VASP, BEEF-vdW single point with its error ensemble, 3 runs: from 25 s (1 atom, 19×19×19 k-mesh) to 57 s (9 atoms, 486 k-points) on 16 vCPUs, summing to 1.8 min.", "Together these used 62 vCPU-minutes."]}}